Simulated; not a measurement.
{"formula": "Ag2Bi2SeS3", "space_group": "Imm2", "property": "lattice thermal conductivity", "of": {"temperature_K": 300}, "method": {"name": "harmonic phonons by finite displacements in r²SCAN", "program": "Our DFT code for the forces and phonopy 4.13 for the interpolation, with our own scripts for the force constants and sums", "known_error": "In our tests of r²SCAN, 11 of 136 crystals with a measured structure had an imaginary mode, and in 7 crystals whose lowest mode was at 20i to 73i cm⁻¹, VASP's lay within 9 cm⁻¹ of it."}, "notes": ["The vibrations are calculated without spin–orbit coupling, which can shift them with such heavy atoms.", "The remaining notes are on the crystal's structure and ground state.", "r²SCAN puts Cu's and Ag's filled d levels too high, so such a compound's gap is typically 0.6 to 1.1 eV too narrow, and can close.", "With spin–orbit coupling a gap in r²SCAN is usually too narrow, so it needn't be nearer the real one than the gap without."], "structure": {"cell": {"a": 5.582, "b": 5.706, "c": 11.679}, "sites": [["Ag", "2a", 0, 0, 0], ["Ag", "2b", 0, 0.5, 0.2339], ["Bi", "2a", 0, 0, 0.4938], ["Bi", "2b", 0, 0.5, 0.7462], ["Se", "2a", 0, 0, 0.7532], ["S", "2a", 0, 0, 0.2587], ["S", "2b", 0, 0.5, 0.5105], ["S", "2b", 0, 0.5, 0.9956]], "relaxed_in": "r²SCAN", "starting_structure": "a calculated one from the Materials Project"}, "values": {"conductivity_W_per_m_K": null}, "ground_state": {"method": "r²SCAN", "program": "our DFT code", "energy_above_hull_meV_per_atom": 49, "magnetic_order": "none"}, "notes_on_the_results": {"notes": ["No conductivity was calculated, since the Boltzmann equation needs every phonon to be real.", "There are imaginary modes at 5 of the 5 wavevectors that were calculated. The lowest calculated mode is 110i cm⁻¹ at Γ. It has 85% of its kinetic energy on S, and moves the atoms mostly along a. S moves furthest. So the crystal would distort at 0 K, unless zero-point motion prevents it. Heat can make such a structure stable, which harmonic phonons can't show.", "The remaining notes are on the crystal's structure and ground state.", "Spin–orbit coupling takes the ground state's density of states at the Fermi level from 0.00 to 0.03 per eV per atom."]}, "run_times": {"this_property": ["Our DFT code, r²SCAN single point (8 atoms, 288 k-points): 21 s on 4 vCPUs (AMD EPYC).", "Our DFT code, r²SCAN single point, 68 runs: from 12 s (8 atoms, 288 k-points) to 52 s (16 atoms, 144 k-points) on 16 vCPUs, summing to 32 min.", "Our DFT code, r²SCAN DFPT permittivity and Born charges with their ground state (8 atoms, 200 k-points, 1,350-point k-mesh for the density and further k-points of its own for the field's response): 63 s on 16 vCPUs (AMD EPYC).", "phonopy, phonon spectrum and thermal properties from given force constants (8 atoms): 2 s on 4 vCPUs (Intel Xeon).", "phonopy, phonon density of states from given force constants (8 atoms): 2 s on 4 vCPUs (Intel Xeon).", "Together these used 8.8 vCPU-hours."]}}